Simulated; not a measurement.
{"formula": "Hg·NH3", "space_group": "Aem2", "property": "optical response and colour of a metal", "method": {"name": "r²SCAN+rVV10", "program": "dft", "known_error": "In our tests on 21 metals, its reflectance near 633 nm missed the measured one by 4 percentage points in the median, but by 19 to 28 in copper, TiN and AuAl₂, and in an earlier test by 38 in VN."}, "notes": ["The spectrum is that of independent particles, without local fields or spin–orbit coupling. The free electrons' damping isn't calculated, but taken as 0.1 eV. The transitions between bands are smeared by 0.1 eV, and their lifetimes, which would smooth peaks and dips, are left out.", "A reflectance is a flat surface's at normal incidence, and the colour is that of its mirror reflection in daylight. They and ε are means over polarisations. The film is free-standing and has that mean ε, and the sunlight is AM1.5G. The sphere is far smaller than the wavelength, and a value for a range is a mean over photon energy.", "Local fields would change ε most for light polarised perpendicular to its layers.", "The lowest plasmon is taken as the first energy at which ε₁ rises through zero with an ε₂ under 2, or under 5 if that zero is sharp. The strongest peak of energy loss can lie far higher."], "caution": "The crystal's structure or ground state is in some doubt; see the notes after the results.", "values": {"unscreened_plasma_energy_of_free_electrons_eV": 2.26, "least_unscreened_plasma_energy_over_polarisations_eV": 0.13, "polarisation_of_plasmon_and_onset": "along c", "lowest_plasmon_eV": 0.92, "interband_onset_eV": 1.88, "width_of_clear_window_above_plasmon_eV": 0.96, "reflectance_percent": {"450 nm": 51, "550 nm": 38, "633 nm": 32, "650 nm": 30}, "permittivity_at_633_nm": {"ε1": 14, "ε2": 3.9}, "interband_ε2": {"0.5 eV": 0.04, "0.75 eV": 1.0, "1 eV": 5.7, "1.25 eV": 3.6, "1.5 eV": 2.5, "2 eV": 5.5, "3 eV": 7.7, "5 eV": 4.7}, "colour_CIELAB": {"L*": 68, "a*": 1, "b*": -13, "C*": 13}, "sunlight_absorbed_by_an_opaque_piece_percent": 66, "daylight_through_a_10_nm_film_percent": 35, "width_of_hyperbolic_range_eV": 0.76, "absorption_of_a_small_sphere_in_water_um2_per_um3": {"400 to 700 nm": 9.0, "700 to 1350 nm": 3.4}, "mean_interband_ε2_from_800_to_2500_nm": 3.0}, "structure": {"cell": {"a": 11.291, "b": 4.837, "c": 4.177}, "sites": [["Hg", "4c", 0.1153, 0.25, 0], ["N", "4c", 0.3813, 0.25, 0.4246], ["H", "4c", 0.4703, 0.25, 0.4646], ["H", "8d", 0.3502, 0.0813, 0.5444]], "relaxed_in": "r²SCAN+rVV10", "starting_structure": "a calculated one from the Alexandria database"}, "ground_state": {"method": "r²SCAN+rVV10", "program": "dft", "energy_above_hull_meV_per_atom": 45, "magnetic_order": "none"}, "notes_on_the_results": {"notes": ["The free electrons' plasma energy is 2.26 eV (0.1 along a, 2.7 along b and 2.9 along c). The plasmon is given for light polarised along c, where the crystal conducts best. With the transitions between bands, the lowest plasmon lies at 0.92 eV, where that polarisation's ε₁ rises through zero and ε₂, with the free electrons' part, is 1.0. By axis, the lowest plasmons are: 6.88 eV along a, 0.61 eV along b and 0.92 eV along c.", "Up to 8 eV, the mean ε₂ of the transitions between bands has local peaks of 5.7 at 1.0 eV, 17 at 2.6 eV and 5.2 at 5.2 eV. For light polarised along c, the ε₂ of the transitions between bands first reaches 1 at 1.88 eV. It stays under 1 from the plasmon up to 1.88 eV, which is a clear window of 0.96 eV.", "At 633 nm, by axis, ε is 6.0 + 0.04i along a, 14 + 7.3i along b and 21 + 4.3i along c. Depending on the polarisation, it reflects 18% along a, 37% along b and 41% along c, a contrast of 24 points by the unrounded values.", "Between 0.5 and 5 eV, a small sphere of it in water absorbs with its most prominent peak at 3.84 eV, where its cross-section for each volume is 88 μm² per μm³ and ε is −3.0 + 2.7i for the polarisation that absorbs most. The sphere's plasmon needs ε₁ near −3.5 and a small ε₂.", "From 3.51 eV to 4.27 eV the crystal is hyperbolic: ε₁ is negative for one polarisation and positive for another, and in both larger in size than ε₂. The loss matters least at 3.76 eV, where ε is 5.0 + 3.0i along a, −3.3 + 2.9i along b and −2.4 + 3.4i along c. Its lower end is set by the positive ε₁, and just beyond it ε is 4.3 + 4.3i along a. Its upper end is set by the negative ε₁, and just beyond it ε is −1.8 + 1.8i along b. The next widest such range is from 0.30 to 0.87 eV.", "The remaining notes are on the crystal's structure and ground state.", "The crystal's relaxation moved far from the starting structure."]}, "run_times": {"this_property": ["r²SCAN+rVV10 single point with independent-particle optics (10 atoms, 588 k-points, 147-point k-mesh for the optics, 67 bands, k·p interpolation between the k-points): 92 s on 4 vCPUs (Intel Xeon)."]}}